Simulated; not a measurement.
{"formula": "La3MnGaSe7", "space_group": "P6_3", "property": "phonon spectrum", "method": {"name": "harmonic phonons by finite displacements in r²SCAN+rVV10", "program": "The DFT code for the forces and phonopy 4.13 for the interpolation, with our own scripts for the force constants and sums", "known_error": "In our tests of r²SCAN on magnetic insulators, mostly with a U, the highest optical frequency at Γ, without any longitudinal shift, was typically 1% from the measured one and at worst 35% (17 crystals), and the entropy, which lacks the spins' part, up to 22% too low (4)."}, "notes": ["The force constants are from frozen waves at 4 distinct wavevectors, on a superlattice that is at least 12 Å across.", "The LO–TO splitting is from Born charges and ε∞ found by perturbation theory with PBEsol+U, on the crystal as relaxed in PBEsol+U, with a U of 3.9 eV on Mn, so the longitudinal modes and the highest frequency are less sure than the rest.", "The optical frequencies at Γ are without the shift of the longitudinal modes.", "The sums over the modes are given whether or not the crystal survives to each temperature, and leave out anharmonicity, thermal expansion and the spins' part.", "An instability between the calculated wavevectors could be missed, as could a weak one to a uniform strain.", "The Debye temperature is that of a Debye spectrum with the same mean frequency, and can lie far from the usual one, which rests on the sound waves.", "The dispersion's lines are in the reciprocal axes of the conventional cell, and run from Γ up to the wave that doubles the primitive cell. A point with * is interpolated, which is least sure for the lowest branches, and can make a real mode imaginary. At ζ = 0 the longitudinal modes have their shift for that direction.", "The remaining notes are on the crystal's structure and ground state.", "Without a U, the gap in r²SCAN+rVV10 of a compound with moments on an open d shell can be several times too narrow.", "r²SCAN+rVV10 can choose the wrong magnetic order, or give one to a crystal that really has none."], "structure": {"cell": {"a": 10.582, "c": 6.333}, "sites": [["La", "6c", 0.1472, 0.3749, 0], ["Mn", "2a", 0, 0, 0.2834], ["Ga", "2b", "1/3", "2/3", 0.4138], ["Se", "2b", "1/3", "2/3", 0.7867], ["Se", "6c", 0.0923, 0.5734, 0.2699], ["Se", "6c", 0.0955, 0.2395, 0.5421]], "relaxed_in": "r²SCAN+rVV10", "starting_structure": "a measured one from the Crystallography Open Database"}, "values": {"has_imaginary_modes": false, "highest_frequency_cm-1": 275, "optical_frequencies_at_gamma_cm-1": [41, 62, 62, 64, 64, 65, 66, 66, 67, 72, 78, 78, 82, 82, 87, 87, 94, 94, 95, 95, 102, 102, 109, 112, 112, 112, 117, 120, 121, 121, 122, 129, 135, 135, 135, 136, 136, 139, 139, 139, 139, 145, 146, 146, 147, 153, 154, 158, 158, 159, 164, 164, 169, 169, 172, 174, 174, 174, 186, 195, 195, 202, 204, 238, 238, 248, 248, 267, 269], "highest_longitudinal_frequency_at_gamma_cm-1": 275, "frequencies_at_zone_boundary_cm-1": {"M": [33, 35, 39, 41, 56, 57, 60, 60, 66, 66, 71, 71, 74, 75, 77, 78, 82, 83, 88, 92, 96, 98, 99, 100, 105, 106, 107, 111, 115, 115, 121, 122, 123, 125, 128, 128, 131, 132, 133, 133, 136, 140, 140, 140, 143, 145, 147, 152, 154, 154, 157, 159, 165, 165, 166, 167, 168, 176, 177, 179, 187, 196, 198, 199, 202, 203, 238, 248, 249, 251, 267, 268], "A": [45, 45, 45, 45, 56, 56, 57, 57, 60, 60, 78, 78, 79, 79, 81, 81, 89, 89, 90, 90, 91, 91, 98, 98, 102, 102, 103, 103, 111, 111, 114, 114, 121, 121, 129, 129, 133, 133, 140, 140, 143, 143, 145, 145, 149, 149, 156, 156, 160, 160, 162, 162, 163, 163, 167, 167, 171, 171, 174, 174, 178, 178, 187, 187, 204, 204, 243, 243, 243, 243, 275, 275], "L": [45, 45, 48, 48, 57, 57, 60, 60, 66, 66, 69, 69, 75, 75, 84, 84, 88, 88, 92, 92, 95, 95, 97, 97, 98, 98, 109, 109, 112, 112, 117, 117, 125, 125, 126, 126, 131, 131, 134, 134, 141, 141, 145, 145, 151, 151, 153, 153, 156, 156, 159, 159, 163, 163, 170, 170, 172, 172, 177, 177, 179, 179, 187, 187, 204, 204, 243, 243, 244, 244, 274, 274]}, "dispersion_cm-1": {"(ζ, 0, 0)": {"ζ = 0": [0, 0, 0, 41, 62, 62, 63, 64, 65, 66, 66, 67, 72, 78, 79, 83, 83, 87, 87, 94, 94, 95, 96, 102, 102, 109, 112, 112, 117, 117, 120, 121, 121, 122, 129, 135, 135, 135, 135, 135, 139, 139, 139, 143, 145, 146, 146, 147, 153, 154, 158, 159, 163, 164, 164, 169, 172, 174, 174, 174, 186, 195, 195, 201, 202, 204, 238, 248, 248, 249, 267, 269], "ζ = 1/4*": [21, 21, 33, 43, 56, 59, 60, 61, 64, 67, 68, 70, 72, 79, 80, 81, 82, 86, 87, 93, 94, 96, 97, 103, 104, 108, 110, 112, 114, 116, 120, 122, 122, 123, 128, 132, 132, 133, 134, 136, 138, 139, 140, 141, 143, 144, 147, 151, 153, 154, 156, 160, 163, 165, 167, 167, 170, 174, 176, 177, 187, 195, 197, 201, 203, 203, 238, 248, 249, 250, 267, 269], "ζ = 1/2": [33, 35, 39, 41, 56, 57, 60, 60, 66, 66, 71, 71, 74, 75, 77, 78, 82, 83, 88, 92, 96, 98, 99, 100, 105, 106, 107, 111, 115, 115, 121, 122, 123, 125, 128, 128, 131, 132, 133, 133, 136, 140, 140, 140, 143, 145, 147, 152, 154, 154, 157, 159, 165, 165, 166, 167, 168, 176, 177, 179, 187, 196, 198, 199, 202, 203, 238, 248, 249, 251, 267, 268]}, "(ζ, ζ, 0)": {"ζ = 0": [0, 0, 0, 41, 62, 62, 63, 64, 65, 66, 66, 67, 72, 78, 79, 83, 83, 87, 87, 94, 94, 95, 96, 102, 102, 109, 112, 112, 117, 117, 120, 121, 121, 122, 129, 135, 135, 135, 135, 135, 139, 139, 139, 143, 145, 146, 146, 147, 153, 154, 158, 159, 163, 164, 164, 169, 172, 174, 174, 174, 186, 195, 195, 201, 202, 204, 238, 248, 248, 249, 267, 269], "ζ = 1/3*": [34, 43, 45, 45, 49, 49, 60, 61, 61, 69, 69, 73, 77, 77, 80, 80, 81, 83, 83, 95, 95, 98, 98, 100, 106, 106, 108, 112, 113, 113, 121, 122, 122, 127, 127, 128, 132, 132, 132, 134, 134, 140, 140, 140, 145, 145, 145, 153, 154, 156, 158, 158, 162, 166, 166, 168, 171, 171, 181, 181, 187, 197, 197, 199, 202, 202, 238, 249, 249, 250, 268, 268], "ζ = 1/2": [33, 35, 39, 41, 56, 57, 60, 60, 66, 66, 71, 71, 74, 75, 77, 78, 82, 83, 88, 92, 96, 98, 99, 100, 105, 106, 107, 111, 115, 115, 121, 122, 123, 125, 128, 128, 131, 132, 133, 133, 136, 140, 140, 140, 143, 145, 147, 152, 154, 154, 157, 159, 165, 165, 166, 167, 168, 176, 177, 179, 187, 196, 198, 199, 202, 203, 238, 248, 249, 251, 267, 268]}, "(0, 0, ζ)": {"ζ = 0": [0, 0, 0, 42, 62, 62, 63, 63, 66, 66, 67, 68, 72, 78, 78, 83, 83, 87, 87, 94, 94, 95, 95, 102, 102, 109, 112, 112, 117, 120, 121, 121, 122, 129, 135, 135, 135, 135, 135, 139, 139, 139, 139, 139, 146, 146, 146, 152, 154, 157, 158, 158, 159, 164, 164, 169, 169, 172, 174, 174, 186, 187, 195, 195, 204, 204, 238, 238, 248, 248, 269, 275], "ζ = 1/4*": [29, 30, 47, 49, 52, 53, 53, 59, 65, 67, 69, 70, 78, 79, 80, 82, 82, 85, 90, 92, 92, 95, 98, 103, 106, 107, 109, 109, 112, 118, 120, 120, 122, 122, 128, 130, 131, 131, 132, 136, 142, 143, 143, 144, 147, 148, 153, 154, 155, 157, 158, 163, 164, 165, 167, 168, 169, 171, 172, 178, 181, 187, 188, 190, 203, 206, 239, 239, 247, 247, 271, 275], "ζ = 1/2": [45, 45, 45, 45, 56, 56, 57, 57, 60, 60, 78, 78, 79, 79, 81, 81, 89, 89, 90, 90, 91, 91, 98, 98, 102, 102, 103, 103, 111, 111, 114, 114, 121, 121, 129, 129, 133, 133, 140, 140, 143, 143, 145, 145, 149, 149, 156, 156, 160, 160, 162, 162, 163, 163, 167, 167, 171, 171, 174, 174, 178, 178, 187, 187, 204, 204, 243, 243, 243, 243, 275, 275]}}, "density_of_states": {"bin_width_cm-1": 20, "percent_of_modes": [0, 2, 8, 11, 12, 11, 14, 15, 12, 5, 3, 1, 5, 3]}, "mean_frequency_cm-1": 132, "mean_frequency_by_element_cm-1": {"La": 102, "Mn": 133, "Ga": 181, "Se": 137}, "debye_temperature_of_the_mean_frequency_K": 253, "widest_gap_cm-1": 32, "branch_groups": [{"branches": 66, "range_cm-1": [0, 206], "kinetic_energy_percent": {"Se": 60, "La": 27}}, {"branches": 4, "range_cm-1": [238, 251], "kinetic_energy_percent": {"Ga": 53, "Se": 44}}, {"branches": 2, "range_cm-1": [267, 275], "kinetic_energy_percent": {"Ga": 56, "Se": 43}}], "zero_point_energy_meV_per_atom": 24.5, "vibrational_free_energy_meV_per_atom": {"50 K": 24, "100 K": 18, "200 K": -6, "298 K": -41, "600 K": -194, "1000 K": -456}, "vibrational_entropy_J_per_K_mol_atoms": {"50 K": 5.4, "100 K": 15.4, "200 K": 29.9, "298 K": 39.3, "600 K": 56.4, "1000 K": 69.1}, "isochoric_heat_capacity_J_per_K_mol_atoms": {"50 K": 10.0, "100 K": 18.4, "200 K": 22.9, "298 K": 24.0, "600 K": 24.7, "1000 K": 24.9}, "isochoric_specific_heat_at_298_K_J_per_g_K": 0.263, "mean_on_site_force_constant_N_per_m": {"La": 102, "Mn": 63, "Ga": 163, "Se": 99}, "rms_displacement_along_one_axis_at_298_K_Å": {"La": 0.1, "Mn": 0.109, "Ga": 0.1, "Se": 0.098}, "rms_displacement_along_one_axis_at_0_K_Å": {"La": 0.038, "Mn": 0.051, "Ga": 0.044, "Se": 0.043}, "rms_displacement_by_axis_at_298_K_Å": {"La": {"c": 0.108, "perpendicular to c": 0.095}, "Mn": {"c": 0.107, "perpendicular to c": 0.109}, "Ga": {"c": 0.088, "perpendicular to c": 0.105}, "Se": {"c": 0.1, "perpendicular to c": 0.097}}}, "ground_state": {"method": "r²SCAN+rVV10", "program": "dft", "energy_above_hull_meV_per_atom": 0, "magnetic_order": "antiferromagnetic"}, "notes_on_the_results": {"notes": ["The zone's boundary is listed only where a wave doubles the cell. The softest mode there has 50% of its kinetic energy on La and 43% on Se, and moves the atoms mostly perpendicular to c. La moves furthest.", "The forces are those of its calculated antiferromagnetic order at 0 K."]}, "run_times": {"this_property": ["r²SCAN+rVV10 single point, 109 runs (spin-polarised): from 84 s (24 atoms, 72 k-points) to 5.5 min (48 atoms, 36 k-points) on 16 vCPUs (AMD EPYC), summing to 6.8 h.", "PBEsol+U single point (24 atoms, 36 k-points, spin-polarised): 77 s on 4 vCPUs (AMD EPYC).", "PBEsol+U single point (24 atoms, 96 k-points, spin-polarised): 47 s on 16 vCPUs (AMD EPYC).", "PBEsol+U relaxation (24 atoms, 36 k-points, spin-polarised, 5 steps): 55 s on 16 vCPUs (AMD EPYC).", "PBEsol+U single point with band energies, 4 runs (24 atoms, 96 k-points, spin-polarised): from 72 s (bands at 21 k-points) to 2.5 min (bands at 67 k-points) on 16 vCPUs (AMD EPYC), summing to 6.7 min.", "PBEsol+U DFPT permittivity and Born charges with their ground state (24 atoms, 45 k-points, 288-point k-mesh for the field's response in a reduced basis, spin-polarised): 29 min on 32 vCPUs (Intel Xeon).", "phonopy, phonon spectrum and thermal properties from given force constants (24 atoms): 4 s on 4 vCPUs (AMD EPYC).", "phonopy, phonon density of states from given force constants (24 atoms): 3 s on 4 vCPUs (AMD EPYC).", "phonopy, phonon dispersion from given force constants (24 atoms): 2 s on 4 vCPUs (AMD EPYC).", "Together these used 127 vCPU-hours."]}}